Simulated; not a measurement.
{"formula": "Na3SbS4", "space_group": "P-42_1c", "property": "spin–orbit splittings at the band edges", "method": {"name": "r²SCAN with spin–orbit coupling", "program": "dft", "known_error": "In our tests on 11 semiconductors with no atom heavier than tellurium, r²SCAN's split-off energies were typically 5% under the measured ones (in Carrier and Wei, arXiv:cond-mat/0403409), while its gaps are usually too narrow, and its spin splittings have had only one test against measurement (Sakano et al., arXiv:1205.3005)."}, "notes": ["The bands, and so the gap, were made self-consistent with spin–orbit coupling, with no atom moved.", "The remaining notes are on the crystal's structure and ground state.", "The gap in r²SCAN is typically 20 to 30% too narrow, by our tests."], "values": {"r²SCAN_gap_without_the_coupling_eV": 2.43, "r²SCAN_gap_with_the_coupling_eV": 2.42, "valence_top_at": "Γ", "conduction_bottom_at": "Γ", "valence_spin_splitting_meV": 0, "valence_spin_splitting_coefficient_α_eV_Å": "under 0.05", "conduction_spin_splitting_meV": 0, "conduction_spin_splitting_coefficient_α_eV_Å": "under 0.05"}, "structure": {"cell": {"a": 7.133, "c": 7.34}, "sites": [["Na", "2a", 0, 0, 0], ["Na", "4d", 0, 0.5, 0.0783], ["Sb", "2b", 0, 0, 0.5], ["S", "8e", 0.1702, 0.2104, 0.3191]], "relaxed_in": "r²SCAN", "starting_structure": "a measured one from the Crystallography Open Database"}, "ground_state": {"method": "r²SCAN", "program": "dft", "energy_above_hull_meV_per_atom": 0, "magnetic_order": "none"}, "notes_on_the_results": {"notes": ["Without the coupling, the valence edge at Γ has three levels within 38 meV. With it, the second pair of levels there lies 14 meV lower than the first, and the third 61 meV lower. The closest fit to one threefold level has a split-off energy of 40 meV. That doesn't count as a value, since unrelated levels can fit so small an energy by chance.", "Without the coupling, the conduction edge isn't a threefold level that lies clear of the other bands, so it gets no split-off energy.", "Spins at the valence edge: the band's two branches lie within 1 meV of each other. Near Γ they have no splitting that is linear in k, or one with a coefficient under 0.05 eV Å. The fit gives about 0.012, which is too small to be resolved here.", "Spins at the conduction edge: the band's two branches lie within 1 meV of each other. Near Γ they have no splitting that is linear in k, or one with a coefficient under 0.05 eV Å."]}, "run_times": {"this_property": ["r²SCAN+SOC single point with band energies (16 atoms, 36 k-points, with a search for the band edges over many further k-points): 53 s on 16 vCPUs (AMD EPYC)."]}}